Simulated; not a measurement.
{"material": "amorphous Ge₄₇In₁₃Te₄₀", "family": "selector and phase-change alloys", "design": {"base": "Ge", "second": "In", "second_percent": 13, "third": "Te", "third_percent": 40, "fourth": null, "fourth_percent": 0}, "nominal_atomic_percent": {"Ge": 47.0, "In": 13.0, "Te": 40.0}, "method": "One cell of this glass, which learned potentials quenched from the melt and DFT then relaxed. One cell's values scatter about the glass's. The melts were cooled under a load, which was chosen to bring six trial glasses near their measured densities. So fast a quench leaves more disorder than a real glass has, and the composition may really crystallise or unmix. The cells were relaxed in r²SCAN+rVV10 at one k-point, without spin, first by VASP and then more tightly by our DFT code, which moved this cell's atoms by up to 0.14 Å. The density, the neighbours, the spectrum and HSE06's levels are our DFT code's, of the cells as it left them. The moduli, the formation energy and any dielectric constant are VASP's, of the cells as VASP had left them. A cell counts as relaxed if no force is over 0.15 eV/Å. A learned potential proposes how the ions follow a strain or a field, and directions in which it slides are pinned. That can leave one cell's modulus a fifth too high. The moduli are Voigt's averages, an upper bound. Neighbours are counted within 0.4 Å of the sum of their covalent radii but not across four-membered rings, and their means are over the atoms. The mean bond length averages each kind of bond's median. The formation energy is from the elements' crystals and molecules, whose runs had their own cutoff and k-meshes, with no correction. The electrons' responses are plain r²SCAN's. The spectrum is our DFT code's, of independent electrons on a 2×2×2 mesh, with the empty bands raised by HSE06's shift. Tauc's line is fitted where α is 100,000 to 400,000 per cm. The index is at 1550 nm, from that spectrum alone. The index leaves out the defects' absorption, below the Tauc gap or under 0.25 eV in r²SCAN. A nearly gapless cell's index can be a fifth from the others'. In plain r²SCAN this cell's gap is 0.52 eV at Γ, but 0.17 eV on the spectrum's mesh, so a gap at Γ overstates its band gap.", "check_against_measurements": {"summary": "Against measurements on chalcogenide films and glasses, this method's mean error, and its root-mean-square error in a change, were: density 3% low and 4% (32 cases, and 1 with no value); Young's modulus 14% low and 20% (32 cases); index 7% high and 11% (18 cases); dielectric constant κ 4% high and 24% (8 cases, and 2 with no value); Tauc gap 22% low and 29% (27 cases). Over amorphous materials of all sorts, they were 1% high and 2% for 50 bond lengths, and 1% high and 13% for 53 coordination numbers. Between like materials the Tauc gap did no better than predicting no change. There were too few cases to judge dielectric constant κ. No formation energy or thermal conductivity was compared. The check didn't have our DFT code's relaxation, spectra and levels, so the errors with those are untested.", "properties": {"density": {"bar": "met", "least_change_taken_as_resolved": "10%"}, "Young's modulus": {"bar": "missed, with an error in a change of 20%, against a bar of 13% and 44% for predicting no change", "least_change_taken_as_resolved": "22%"}, "refractive index": {"bar": "missed, with an error in a change of 11%, against a bar of 3.5% and 22% for predicting no change", "least_change_taken_as_resolved": "13%"}, "mean bond length": {"bar": "missed, with an error in a change of 2.7% among films, against a bar of 2% and 22% for predicting no change", "least_change_taken_as_resolved": "4%"}, "mean coordination number": {"bar": "missed, with an error in a change of 13% (15% among films), against a bar of 10% and 69% for predicting no change", "least_change_taken_as_resolved": "17%"}}, "failed": {"Tauc gap, between like materials": "an error in a change of 29%, against a bar of 9% and 24% for predicting no change"}}, "atoms_in_the_cell": {"Ge": 46, "In": 12, "Te": 39}, "density_g_per_cm3": 5.741, "youngs_modulus_gpa": null, "mean_coordination": 3.381, "mean_bond_length_angstrom": 2.695, "formation_energy_ev_per_atom": -0.007, "refractive_index": null, "tauc_gap_ev": 0.378, "bulk_modulus_gpa": null, "shear_modulus_gpa": null, "hse06_gap_between_levels_at_gamma_ev": 0.721, "failures": ["It gave no response to a field. As VASP had left it, its gap in r²SCAN is under 0.25 eV on the spectrum's finer mesh, which is too narrow for a finite field, and its response is left out."], "structure_from_the_learned_potential": {"cubic_cell_side_angstrom": 14.128, "positions_angstrom": {"Ge": [[4.413, 9.138, 12.925], [7.79, 13.02, 2.297], [13.992, 9.419, 8.068], [8.899, 10.83, 1.922], [2.572, 2.774, 5.645], [12.251, 1.997, 9.749], [10.249, 7.039, 9.596], [7.757, 11.544, 8.443], [7.967, 7.914, 10.331], [4.508, 13.417, 13.332], [2.33, 12.683, 10.265], [4.229, 6.538, 3.822], [3.469, 12.134, 5.816], [10.204, 0.565, 9.334], [1.0, 7.299, 7.092], [5.935, 0.225, 1.121], [1.12, 12.659, 12.486], [5.404, 10.434, 11.063], [5.325, 1.044, 8.034], [6.131, 7.801, 8.627], [1.761, 10.367, 9.412], [8.8, 10.051, 4.353], [5.62, 10.173, 8.601], [7.967, 3.306, 11.082], [2.674, 8.753, 11.122], [4.599, 3.265, 9.082], [13.431, 5.125, 0.774], [13.659, 3.611, 12.845], [12.661, 1.544, 13.978], [1.706, 0.194, 8.458], [4.746, 11.303, 3.778], [7.517, 7.202, 2.098], [13.486, 11.571, 6.8], [11.317, 12.055, 11.962], [6.475, 13.547, 9.433], [12.353, 8.629, 9.809], [6.729, 2.974, 4.665], [13.397, 13.984, 7.791], [13.186, 7.472, 14.047], [4.742, 12.761, 10.962], [7.212, 6.525, 6.691], [8.116, 0.853, 10.595], [0.876, 7.355, 12.23], [3.378, 0.415, 6.635], [3.44, 10.434, 7.598], [7.27, 1.996, 6.875]], "In": [[10.805, 10.212, 0.116], [11.157, 6.655, 5.539], [4.92, 5.631, 11.977], [11.191, 2.789, 5.457], [11.966, 13.609, 3.801], [1.851, 0.689, 1.799], [9.839, 5.19, 2.193], [0.937, 4.449, 7.32], [0.896, 9.206, 3.572], [6.319, 2.83, 1.909], [1.684, 5.635, 1.723], [10.076, 1.511, 0.1]], "Te": [[2.444, 0.967, 13.17], [3.138, 11.276, 14.107], [1.861, 2.642, 9.532], [13.65, 1.12, 5.4], [7.312, 6.822, 12.58], [3.175, 8.334, 6.034], [7.071, 12.306, 4.795], [12.095, 4.544, 7.476], [5.343, 2.845, 11.704], [10.64, 7.777, 2.919], [11.515, 11.127, 5.014], [13.704, 6.358, 10.241], [8.459, 3.79, 0.213], [6.843, 9.585, 0.972], [9.56, 0.603, 6.742], [11.187, 3.604, 11.703], [4.831, 4.348, 5.922], [8.849, 4.585, 4.794], [13.552, 9.822, 1.121], [13.519, 13.548, 1.4], [8.026, 4.004, 8.464], [6.478, 8.115, 4.456], [13.445, 10.294, 11.64], [4.226, 13.909, 3.091], [10.88, 12.122, 9.334], [9.548, 0.774, 2.921], [2.326, 5.226, 12.983], [12.188, 3.638, 2.636], [9.453, 8.168, 7.227], [5.317, 5.497, 1.517], [1.067, 11.818, 4.684], [13.963, 6.889, 4.727], [2.598, 3.147, 2.966], [12.938, 0.117, 11.72], [3.837, 6.772, 9.599], [10.775, 7.626, 13.051], [8.046, 10.514, 11.027], [8.59, 13.705, 12.837], [2.924, 8.188, 1.9]]}}, "structure_relaxed_by_dft": {"cubic_cell_side_angstrom": 14.101, "positions_angstrom": {"Ge": [[4.411, 9.115, 12.878], [7.823, 13.121, 2.226], [13.894, 9.385, 8.062], [8.941, 10.921, 1.978], [2.657, 2.703, 5.683], [12.272, 1.998, 9.744], [10.236, 7.06, 9.577], [7.739, 11.515, 8.385], [7.953, 7.922, 10.289], [4.524, 13.459, 13.245], [2.286, 12.657, 10.237], [4.16, 6.534, 3.859], [3.472, 12.099, 5.75], [10.183, 0.57, 9.404], [0.851, 7.169, 7.077], [5.936, 0.285, 1.045], [1.161, 12.612, 12.525], [5.335, 10.432, 11.002], [5.281, 1.047, 8.048], [6.135, 7.791, 8.577], [1.752, 10.358, 9.314], [8.75, 10.252, 4.471], [5.609, 10.168, 8.542], [7.951, 3.3, 11.103], [2.726, 8.799, 11.028], [4.613, 3.287, 9.076], [13.665, 5.031, 0.786], [13.788, 3.512, 12.803], [12.681, 1.526, 14.032], [1.633, 0.178, 8.455], [4.733, 11.338, 3.655], [7.538, 7.346, 2.174], [13.436, 11.554, 6.781], [11.323, 12.007, 12.059], [6.481, 13.506, 9.396], [12.241, 8.686, 9.833], [6.781, 2.842, 4.6], [13.273, 13.917, 7.87], [13.264, 7.384, 14.074], [4.7, 12.753, 10.878], [7.211, 6.541, 6.614], [8.064, 0.852, 10.614], [0.869, 7.467, 12.144], [3.35, 0.349, 6.673], [3.428, 10.412, 7.536], [7.24, 1.935, 6.87]], "In": [[10.826, 10.191, 0.188], [11.094, 6.642, 5.509], [4.972, 5.678, 11.966], [11.037, 2.632, 5.827], [11.903, 13.628, 3.701], [1.881, 0.681, 1.786], [9.987, 5.005, 2.17], [0.964, 4.3, 7.246], [0.945, 9.146, 3.635], [6.358, 2.805, 1.847], [2.117, 5.517, 1.356], [10.071, 1.577, 14.029]], "Te": [[2.429, 1.026, 13.144], [3.269, 11.335, 0.062], [1.856, 2.634, 9.551], [13.465, 1.098, 5.468], [7.324, 6.924, 12.592], [3.034, 8.275, 6.033], [7.05, 12.422, 4.734], [12.087, 4.471, 7.619], [5.33, 2.857, 11.723], [10.306, 7.732, 2.825], [11.489, 11.143, 4.915], [13.662, 6.46, 10.162], [8.408, 3.854, 0.171], [6.89, 9.719, 0.987], [9.468, 0.419, 6.796], [11.279, 3.62, 11.777], [4.904, 4.267, 5.861], [8.936, 4.437, 4.811], [13.568, 9.763, 1.143], [13.509, 13.446, 1.381], [8.041, 3.937, 8.435], [6.327, 8.176, 4.512], [13.475, 10.276, 11.62], [4.26, 14.009, 3.087], [10.85, 12.081, 9.452], [9.574, 0.913, 2.848], [2.29, 5.191, 12.597], [12.37, 3.731, 2.689], [9.454, 8.166, 7.178], [5.03, 5.262, 1.493], [1.028, 11.799, 4.662], [13.808, 6.815, 4.639], [1.794, 3.069, 3.218], [12.946, 0.062, 11.746], [3.868, 6.779, 9.528], [10.843, 7.58, 13.081], [8.023, 10.506, 10.964], [8.618, 13.605, 12.823], [2.935, 8.238, 1.875]]}}, "structure_as_vasp_had_left_it": {"cubic_cell_side_angstrom": 14.119, "positions_angstrom": {"Ge": [[4.424, 9.119, 12.907], [7.835, 13.137, 2.231], [13.911, 9.4, 8.079], [8.947, 10.93, 1.97], [2.644, 2.697, 5.687], [12.297, 2.033, 9.726], [10.253, 7.063, 9.586], [7.763, 11.528, 8.396], [7.967, 7.922, 10.309], [4.529, 13.473, 13.263], [2.294, 12.668, 10.254], [4.167, 6.557, 3.871], [3.483, 12.106, 5.759], [10.205, 0.599, 9.386], [0.84, 7.174, 7.093], [5.942, 0.278, 1.049], [1.153, 12.63, 12.539], [5.35, 10.441, 11.026], [5.303, 1.048, 8.047], [6.139, 7.795, 8.601], [1.757, 10.365, 9.334], [8.764, 10.247, 4.467], [5.623, 10.179, 8.559], [7.963, 3.314, 11.118], [2.734, 8.805, 11.05], [4.651, 3.299, 9.076], [13.676, 5.038, 0.81], [13.798, 3.524, 12.831], [12.703, 1.515, 14.042], [1.648, 0.179, 8.472], [4.748, 11.34, 3.659], [7.54, 7.358, 2.185], [13.458, 11.575, 6.799], [11.306, 12.047, 12.068], [6.497, 13.524, 9.405], [12.253, 8.698, 9.848], [6.768, 2.853, 4.607], [13.303, 13.945, 7.881], [13.277, 7.388, 14.098], [4.713, 12.767, 10.894], [7.216, 6.553, 6.629], [8.086, 0.864, 10.614], [0.864, 7.48, 12.162], [3.36, 0.344, 6.681], [3.436, 10.42, 7.553], [7.265, 1.934, 6.865]], "In": [[10.828, 10.179, 0.163], [11.091, 6.646, 5.527], [4.976, 5.671, 11.998], [11.088, 2.669, 5.707], [11.927, 13.639, 3.715], [1.886, 0.661, 1.79], [9.991, 5.019, 2.173], [0.948, 4.299, 7.259], [0.927, 9.152, 3.641], [6.363, 2.809, 1.845], [2.129, 5.514, 1.377], [10.085, 1.579, 14.044]], "Te": [[2.432, 1.026, 13.158], [3.267, 11.352, 0.068], [1.874, 2.642, 9.563], [13.53, 1.081, 5.474], [7.327, 6.947, 12.624], [3.031, 8.275, 6.05], [7.068, 12.427, 4.745], [12.08, 4.446, 7.627], [5.342, 2.847, 11.744], [10.318, 7.755, 2.829], [11.506, 11.15, 4.94], [13.682, 6.468, 10.172], [8.415, 3.864, 0.157], [6.867, 9.74, 1.009], [9.507, 0.448, 6.773], [11.291, 3.631, 11.782], [4.888, 4.272, 5.878], [8.896, 4.484, 4.807], [13.577, 9.776, 1.14], [13.52, 13.446, 1.374], [8.032, 3.951, 8.44], [6.337, 8.204, 4.53], [13.477, 10.286, 11.644], [4.276, 14.023, 3.1], [10.864, 12.12, 9.446], [9.586, 0.918, 2.852], [2.278, 5.189, 12.623], [12.366, 3.707, 2.715], [9.452, 8.195, 7.195], [5.049, 5.289, 1.493], [1.033, 11.81, 4.671], [13.819, 6.81, 4.648], [1.803, 3.065, 3.212], [12.957, 0.068, 11.747], [3.869, 6.776, 9.549], [10.856, 7.551, 13.092], [8.046, 10.512, 10.983], [8.629, 13.618, 12.824], [2.94, 8.255, 1.887]]}}, "electronic_dielectric_constant": null, "notes_on_the_results": {"why_null": "Values of refractive_index that aren't known to be sound are left out. Values of youngs_modulus_gpa, bulk_modulus_gpa and shear_modulus_gpa that aren't known to be sound are left out."}, "run_times": ["melt and quench on a learned NEP in LAMMPS, and an anneal on PET-MAD-S 1.6, 6 runs (97 to 103 atoms): 1,069 to 1,330 s each on 4 vCPUs (AMD EPYC).", "r²SCAN+rVV10 relaxation in our DFT code, 6 runs (97 to 103 atoms): 54 to 148 s each on 8 vCPUs (AMD EPYC).", "r²SCAN optical spectrum and HSE06 levels in our DFT code, 6 runs (97 to 103 atoms): 99 to 143 s each on 16 vCPUs (AMD EPYC, Intel Xeon)."]}